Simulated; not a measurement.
{"pair": "Na–Br", "atomic_numbers": [11, 35], "series": ["Short-range repulsion between Na and another atom", "Short-range repulsion between Br and another atom"], "about": "The energy of two neutral atoms as they're pushed together, over that of the separate atoms in the same method. It sets how an ion scatters and slows in plasma etching, sputtering and implantation. Each value is that of the lowest electronic state found with the nuclei at rest. A real collision can be too fast to stay in that state, and can eject electrons, and in a solid the neighbours change the last few eV.", "method": "All-electron calculations in PySCF, spin-unrestricted, with scalar relativity (spin-free X2C), Gaussian nuclei, density fitting and no spin–orbit coupling. The basis is Dyall's uncontracted all-electron triple-zeta one, to which we added even-tempered diffuse functions, and d and f functions in its gaps. It has no counterpoise correction. Of the functionals, r²SCAN is the main one, and only ωB97M-V has a term for dispersion.", "search": "At each distance r²SCAN searched the spins and the numbers of filled σ, π, δ and φ orbitals, in the like double-zeta basis, with real orbitals and the symmetry C2v. It moved one electron at a time, tried the neighbouring distances' configurations and orbitals, and tried opposite spins on the two atoms. The other methods ranked up to twelve of its configurations within 2 eV of its lowest, in that basis. Its own lowest few and each of theirs were then run in the triple-zeta basis, where each method gives its lowest. They all start from r²SCAN's orbitals, so they can miss a state that it puts higher or lacks, as where Hartree–Fock would part the two spins further, or slide into another of the same symmetry. No solution's stability was tested, so one may be a saddle point, and too high. For each free atom, up to eight within 2 eV were run in every method. A d-block atom was also run from every high-spin filling of its s and d orbitals, and of their hybrids. Under about 100 eV, Hartree–Fock then made a like search of its own for the pair, and gives the lower of its two results. MP2 and CCSD(T) weren't run on that search's states.", "correlated_methods": "CCSD(T) is unrestricted MP2 in the triple-zeta basis, plus the difference between CCSD(T) and MP2 in the double-zeta one, without its highest empty orbitals. For the pair it's the lowest over the configurations that are lowest in r²SCAN, ωB97M-V or MP2. A run with an amplitude over 0.6 has broken down, and isn't counted, for the pair or for an atom. CCSD(T) also needs the same Hartree–Fock determinant in both bases. So under 100 eV it isn't given where a jump in the difference between their MP2 correlation energies suggests otherwise, as at about 0.2% of points. MP2 and CCSD(T) correlate the outer 34 of the 46 electrons, and are given only at distances where a gap still lies between those and the rest. In MP2 tests of four heavy pairs that freeze shallow shells, that raised the repulsion by up to 4% at 20 to 110 eV, and by up to 16% at a few eV.", "formulas": "ZBL, Kr–C and Molière aren't calculations of this pair. They're the general screened Coulomb formulas that simulators of sputtering and implantation use, with the last two on Firsov's screening length, as in SDTrimSP's manual (Mutzke et al., report IPP 2019-02).", "numerical_checks": "A sample of 89 pairs was searched again, about twice as widely. Atoms with open d shells are the hardest to search, and there is one such atom in 39 of those pairs, and two in 14. Of the sample's 1845 distances, the second search was over 0.05 eV lower at 5 (at worst by 0.08 eV, for Mg–La at 2.2 Å, or 4% of its energy of 2.11 eV), and the first at 4 (at worst by 0.12 eV, for Br–Zr at 2 Å, or 7.1% of its energy of -1.67 eV). At 24 test geometries of 12 pairs, a much finer grid, exact integrals on the same density, and dropping fewer nearly dependent functions each moved r²SCAN's repulsion by at most 0.004 eV, and at most 0.7%.", "lab_check": "This sort of pair hasn't been checked against measurements, which we have only for pairs of noble gases. Pairs of noble gases missed our check against 26 curves of 14 pairs, which were fitted to the scattering of fast beams between 1954 and 1974, and mostly come from one review (Leonas, Sov. Phys. Usp. 15, 266 (1973)). At the middles of those curves, from 0.4 to 78 eV, r²SCAN's closest approach is off by a mean 5.4% (the mark was 5%, the signed mean is +3.7% and the worst 13%), CCSD(T)'s by 5.4% and the ZBL formula's by 9.7%. In its changes between pairs, of a mean 0.61 Å, r²SCAN is off by 21% (the mark was a third), with the right sign in 219 of the 222 over 0.1 Å.", "free_atoms_in_r²SCAN": {"Na": {"spin": 1, "highest_filled_level_eV": -3.11}, "Br": {"spin": 1, "highest_filled_level_eV": -7.75}}, "energies_eV": [{"distance_Å": 0.2, "r²SCAN": 7402.5, "LDA": 7388.5, "PBE0": 7400.0, "ωB97M-V": 7403.8, "Hartree–Fock": 7409.4, "MP2": 7404.5, "CCSD(T)": 7404.7, "ZBL": 7304.1, "Kr–C": 7363.0, "Molière": 7121.4}, {"distance_Å": 0.25, "r²SCAN": 4668.8, "LDA": 4657.4, "PBE0": 4667.3, "ωB97M-V": 4670.3, "Hartree–Fock": 4676.9, "MP2": 4671.3, "CCSD(T)": 4671.6, "ZBL": 4551.5, "Kr–C": 4641.6, "Molière": 4565.1}, {"distance_Å": 0.3, "r²SCAN": 3061.6, "LDA": 3052.0, "PBE0": 3060.4, "ωB97M-V": 3062.6, "Hartree–Fock": 3068.9, "MP2": 3062.6, "CCSD(T)": 3063.1, "ZBL": 2998.6, "Kr–C": 3095.1, "Molière": 3122.5}, {"distance_Å": 0.35, "r²SCAN": 2079.9, "LDA": 2071.2, "PBE0": 2078.5, "ωB97M-V": 2080.2, "Hartree–Fock": 2085.3, "MP2": 2080.0, "CCSD(T)": 2080.2, "ZBL": 2058.5, "Kr–C": 2147.2, "Molière": 2236.0}, {"distance_Å": 0.4, "r²SCAN": 1461.7, "LDA": 1454.1, "PBE0": 1460.4, "ωB97M-V": 1461.9, "Hartree–Fock": 1465.9, "MP2": 1461.6, "CCSD(T)": 1461.7, "ZBL": 1459.3, "Kr–C": 1534.6, "Molière": 1655.2}, {"distance_Å": 0.45, "r²SCAN": 1062.0, "LDA": 1055.1, "PBE0": 1060.8, "ωB97M-V": 1062.1, "Hartree–Fock": 1065.7, "MP2": 1061.8, "CCSD(T)": 1061.9, "ZBL": 1061.8, "Kr–C": 1123.1, "Molière": 1255.6}, {"distance_Å": 0.5, "r²SCAN": 794.4, "LDA": 788.2, "PBE0": 793.4, "ωB97M-V": 794.5, "Hartree–Fock": 798.2, "MP2": 794.3, "CCSD(T)": 794.5, "ZBL": 789.2, "Kr–C": 838.1, "Molière": 970.1}, {"distance_Å": 0.6, "r²SCAN": 465.9, "LDA": 461.0, "PBE0": 465.4, "ωB97M-V": 466.2, "Hartree–Fock": 470.3, "MP2": 465.8, "CCSD(T)": 466.3, "ZBL": 458.8, "Kr–C": 489.2, "Molière": 602.1}, {"distance_Å": 0.7, "r²SCAN": 273.4, "LDA": 269.8, "PBE0": 273.1, "ωB97M-V": 273.6, "Hartree–Fock": 276.3, "MP2": 273.1, "CCSD(T)": 273.4, "ZBL": 280.9, "Kr–C": 300.1, "Molière": 387.2}, {"distance_Å": 0.8, "r²SCAN": 162.9, "LDA": 160.2, "PBE0": 162.8, "ωB97M-V": 163.1, "Hartree–Fock": 165.1, "MP2": 162.5, "CCSD(T)": 162.7, "ZBL": 178.7, "Kr–C": 191.2, "Molière": 255.0}, {"distance_Å": 0.9, "r²SCAN": 100.8, "LDA": 98.62, "PBE0": 100.8, "ωB97M-V": 101.0, "Hartree–Fock": 102.8, "MP2": 100.5, "CCSD(T)": 100.7, "ZBL": 117.1, "Kr–C": 125.5, "Molière": 170.8}, {"distance_Å": 1.0, "r²SCAN": 65.15, "LDA": 63.22, "PBE0": 65.13, "ωB97M-V": 65.24, "Hartree–Fock": 67.05, "MP2": 64.91, "CCSD(T)": 65.08, "ZBL": 78.58, "Kr–C": 84.37, "Molière": 115.9}, {"distance_Å": 1.1, "r²SCAN": 43.72, "LDA": 42.0, "PBE0": 43.72, "ωB97M-V": 43.78, "Hartree–Fock": 45.64, "MP2": 43.55, "CCSD(T)": 43.71, "ZBL": 53.8, "Kr–C": 57.74, "Molière": 79.48}, {"distance_Å": 1.2, "r²SCAN": 30.07, "LDA": 28.52, "PBE0": 30.07, "ωB97M-V": 30.11, "Hartree–Fock": 32.02, "MP2": 29.95, "CCSD(T)": 30.12, "ZBL": 37.47, "Kr–C": 40.1, "Molière": 54.96}, {"distance_Å": 1.3, "r²SCAN": 20.74, "LDA": 19.33, "PBE0": 20.73, "ωB97M-V": 20.75, "Hartree–Fock": 22.67, "MP2": 20.64, "CCSD(T)": 20.82, "ZBL": 26.51, "Kr–C": 28.17, "Molière": 38.27}, {"distance_Å": 1.4, "r²SCAN": 13.94, "LDA": 12.67, "PBE0": 13.92, "ωB97M-V": 13.92, "Hartree–Fock": 15.76, "MP2": 13.83, "CCSD(T)": 14.02, "ZBL": 19.01, "Kr–C": 19.97, "Molière": 26.81}, {"distance_Å": 1.5, "r²SCAN": 8.814, "LDA": 7.706, "PBE0": 8.805, "ωB97M-V": 8.778, "Hartree–Fock": 10.5, "MP2": 8.699, "CCSD(T)": 8.886, "ZBL": 13.82, "Kr–C": 14.27, "Molière": 18.88}, {"distance_Å": 1.6, "r²SCAN": 4.964, "LDA": 4.019, "PBE0": 4.98, "ωB97M-V": 4.935, "Hartree–Fock": 6.52, "MP2": 4.847, "CCSD(T)": 5.03, "ZBL": 10.16, "Kr–C": 10.26, "Molière": 13.35}, {"distance_Å": 1.8, "r²SCAN": 0.086, "LDA": -0.586, "PBE0": 0.158, "ωB97M-V": 0.096, "Hartree–Fock": 1.437, "MP2": -0.004, "CCSD(T)": 0.16, "ZBL": 5.674, "Kr–C": 5.378, "Molière": 6.754}, {"distance_Å": 2.0, "r²SCAN": -2.337, "LDA": -2.823, "PBE0": -2.226, "ωB97M-V": -2.294, "Hartree–Fock": -1.118, "MP2": -2.391, "CCSD(T)": -2.243, "ZBL": 3.291, "Kr–C": 2.863, "Molière": 3.46}], "closest_approach": {"about": "The turning point of a head-on collision with that energy in the centre-of-mass frame, by interpolating each method's energies.", "values": [{"energy_eV": 1, "distance_Å": {"r²SCAN": 1.75, "LDA": 1.714, "PBE0": 1.753, "ωB97M-V": 1.75, "Hartree–Fock": 1.825, "MP2": 1.745, "CCSD(T)": 1.754, "ZBL": 2.481, "Kr–C": 2.342, "Molière": 2.379}, "formulas'_errors_in_%_of_r²SCAN's_distance": {"ZBL": 41.8, "Kr–C": 33.8, "Molière": 35.9}, "of_the_methods_but_Hartree–Fock": {"spread_in_%_of_r²SCAN's_distance": 2.3, "against_ZBL": "all stop the atoms closer together"}}, {"energy_eV": 3, "distance_Å": {"r²SCAN": 1.665, "LDA": 1.634, "PBE0": 1.666, "ωB97M-V": 1.665, "Hartree–Fock": 1.724, "MP2": 1.661, "CCSD(T)": 1.668, "ZBL": 2.035, "Kr–C": 1.985, "Molière": 2.043}, "formulas'_errors_in_%_of_r²SCAN's_distance": {"ZBL": 22.2, "Kr–C": 19.2, "Molière": 22.7}, "of_the_methods_but_Hartree–Fock": {"spread_in_%_of_r²SCAN's_distance": 2.0, "against_ZBL": "all stop the atoms closer together"}}, {"energy_eV": 10, "distance_Å": {"r²SCAN": 1.474, "LDA": 1.45, "PBE0": 1.474, "ωB97M-V": 1.473, "Hartree–Fock": 1.511, "MP2": 1.472, "CCSD(T)": 1.476, "ZBL": 1.605, "Kr–C": 1.608, "Molière": 1.684}, "formulas'_errors_in_%_of_r²SCAN's_distance": {"ZBL": 8.9, "Kr–C": 9.1, "Molière": 14.3}, "of_the_methods_but_Hartree–Fock": {"spread_in_%_of_r²SCAN's_distance": 1.7, "against_ZBL": "all stop the atoms closer together"}}, {"energy_eV": 30, "distance_Å": {"r²SCAN": 1.201, "LDA": 1.187, "PBE0": 1.201, "ωB97M-V": 1.201, "Hartree–Fock": 1.219, "MP2": 1.2, "CCSD(T)": 1.201, "ZBL": 1.264, "Kr–C": 1.282, "Molière": 1.368}, "formulas'_errors_in_%_of_r²SCAN's_distance": {"ZBL": 5.3, "Kr–C": 6.8, "Molière": 14.0}, "of_the_methods_but_Hartree–Fock": {"spread_in_%_of_r²SCAN's_distance": 1.2, "against_ZBL": "all stop the atoms closer together"}}, {"energy_eV": 100, "distance_Å": {"r²SCAN": 0.902, "LDA": 0.897, "PBE0": 0.902, "ωB97M-V": 0.902, "Hartree–Fock": 0.906, "MP2": 0.901, "CCSD(T)": 0.902, "ZBL": 0.939, "Kr–C": 0.957, "Molière": 1.039}, "formulas'_errors_in_%_of_r²SCAN's_distance": {"ZBL": 4.1, "Kr–C": 6.1, "Molière": 15.2}, "of_the_methods_but_Hartree–Fock": {"spread_in_%_of_r²SCAN's_distance": 0.6, "against_ZBL": "all stop the atoms closer together"}}, {"energy_eV": 300, "distance_Å": {"r²SCAN": 0.682, "LDA": 0.68, "PBE0": 0.682, "ωB97M-V": 0.683, "Hartree–Fock": 0.684, "MP2": 0.682, "CCSD(T)": 0.682, "ZBL": 0.686, "Kr–C": 0.7, "Molière": 0.76}, "formulas'_errors_in_%_of_r²SCAN's_distance": {"ZBL": 0.5, "Kr–C": 2.6, "Molière": 11.4}, "of_the_methods_but_Hartree–Fock": {"spread_in_%_of_r²SCAN's_distance": 0.4, "against_ZBL": "all stop the atoms closer together"}}, {"energy_eV": 1000, "distance_Å": {"r²SCAN": 0.46, "LDA": 0.4589, "PBE0": 0.4598, "ωB97M-V": 0.46, "Hartree–Fock": 0.4606, "MP2": 0.46, "CCSD(T)": 0.46, "ZBL": 0.4598, "Kr–C": 0.4695, "Molière": 0.494}, "formulas'_errors_in_%_of_r²SCAN's_distance": {"ZBL": 0.0, "Kr–C": 2.1, "Molière": 7.4}, "of_the_methods_but_Hartree–Fock": {"spread_in_%_of_r²SCAN's_distance": 0.2, "against_ZBL": "they disagree on the sign"}}, {"energy_eV": 3000, "distance_Å": {"r²SCAN": 0.3025, "LDA": 0.3021, "PBE0": 0.3025, "ωB97M-V": 0.3026, "Hartree–Fock": 0.3028, "MP2": 0.3026, "CCSD(T)": 0.3026, "ZBL": 0.2999, "Kr–C": 0.3041, "Molière": 0.3057}, "formulas'_errors_in_%_of_r²SCAN's_distance": {"ZBL": -0.9, "Kr–C": 0.5, "Molière": 1.0}, "of_the_methods_but_Hartree–Fock": {"spread_in_%_of_r²SCAN's_distance": 0.1, "against_ZBL": "all stop the atoms farther apart"}}]}, "momentum_transfer_cross_section": {"about": "The classical scattering integral of 1 − cos θ over the impact area, at that energy in the centre-of-mass frame, by our own quadrature. A calculated curve counts only where it's positive, so the pair's attraction is left out. The nuclear stopping is the energy that the moving atom loses to one at rest, integrated over the impact area, and so is that area times half its loss in a head-on collision. It's for the elements' mean masses, and leaves out electronic stopping.", "values": [{"energy_eV": 100, "area_Å²": {"r²SCAN": 3.09, "LDA": 3.05, "PBE0": 3.09, "ωB97M-V": 3.1, "Hartree–Fock": 3.14, "MP2": 3.09, "CCSD(T)": 3.09, "ZBL": 3.34, "Kr–C": 3.47, "Molière": 4.05}, "formulas'_errors_in_%_of_r²SCAN's_area": {"ZBL": 8.0, "Kr–C": 12.2, "Molière": 30.9}, "nuclear_stopping": {"Na on Br": {"energy_in_the_laboratory_eV": 129, "eV_Å²": {"r²SCAN": 138.0, "ZBL": 149.0}}, "Br on Na": {"energy_in_the_laboratory_eV": 448, "eV_Å²": {"r²SCAN": 481.0, "ZBL": 519.0}}}}, {"energy_eV": 300, "area_Å²": {"r²SCAN": 1.78, "LDA": 1.77, "PBE0": 1.78, "ωB97M-V": 1.78, "Hartree–Fock": 1.79, "MP2": 1.78, "CCSD(T)": 1.78, "ZBL": 1.85, "Kr–C": 1.93, "Molière": 2.29}, "formulas'_errors_in_%_of_r²SCAN's_area": {"ZBL": 3.9, "Kr–C": 8.2, "Molière": 28.4}, "nuclear_stopping": {"Na on Br": {"energy_in_the_laboratory_eV": 386, "eV_Å²": {"r²SCAN": 239.0, "ZBL": 248.0}}, "Br on Na": {"energy_in_the_laboratory_eV": 1343, "eV_Å²": {"r²SCAN": 830.0, "ZBL": 862.0}}}}, {"energy_eV": 1000, "area_Å²": {"r²SCAN": 0.881, "LDA": 0.876, "PBE0": 0.88, "ωB97M-V": 0.881, "Hartree–Fock": 0.884, "MP2": 0.88, "CCSD(T)": 0.881, "ZBL": 0.874, "Kr–C": 0.912, "Molière": 1.05}, "formulas'_errors_in_%_of_r²SCAN's_area": {"ZBL": -0.7, "Kr–C": 3.5, "Molière": 18.9}, "nuclear_stopping": {"Na on Br": {"energy_in_the_laboratory_eV": 1288, "eV_Å²": {"r²SCAN": 394.0, "ZBL": 391.0}}, "Br on Na": {"energy_in_the_laboratory_eV": 4476, "eV_Å²": {"r²SCAN": 1370.0, "ZBL": 1360.0}}}}, {"energy_eV": 3000, "area_Å²": {"r²SCAN": 0.399, "LDA": 0.397, "PBE0": 0.398, "ωB97M-V": 0.399, "Hartree–Fock": 0.399, "MP2": 0.399, "CCSD(T)": 0.399, "ZBL": 0.395, "Kr–C": 0.409, "Molière": 0.434}, "formulas'_errors_in_%_of_r²SCAN's_area": {"ZBL": -1.0, "Kr–C": 2.7, "Molière": 8.9}, "nuclear_stopping": {"Na on Br": {"energy_in_the_laboratory_eV": 3863, "eV_Å²": {"r²SCAN": 534.0, "ZBL": 529.0}}, "Br on Na": {"energy_in_the_laboratory_eV": 13427, "eV_Å²": {"r²SCAN": 1860.0, "ZBL": 1840.0}}}}]}, "electronic_states": {"about": "In r²SCAN. The screening is the energy as a share of the bare nuclei's repulsion. The spin is the excess of electrons with one spin over those with the other, or 2S. Where S² is well over S(S + 1), the determinant mixes several spin states, and its spin needn't be the true ground state's. Other methods' spins are given where their lowest configuration's differs. A dipole is positive if the second atom's end is. The next configuration's energy is over the lowest's, and is given only where one that was run lies within 1 eV. It has to differ in its numbers of σ, π, δ or φ electrons, or of doubly filled orbitals.", "values": [{"distance_Å": 0.2, "screening": 0.267, "electrons": "20 σ, 20 π, 6 δ", "spin": 4, "S²": 6.0, "highest_filled_level_eV": -4.6, "dipole_D": -0.22, "starts_tried": 20}, {"distance_Å": 0.25, "screening": 0.211, "electrons": "21 σ, 20 π, 5 δ", "spin": 2, "S²": 2.0, "highest_filled_level_eV": -3.93, "dipole_D": -0.53, "starts_tried": 17}, {"distance_Å": 0.3, "screening": 0.166, "electrons": "21 σ, 20 π, 5 δ", "spin": 2, "S²": 2.0, "highest_filled_level_eV": -2.92, "dipole_D": 0.07, "spin_in_other_methods": {"LDA": 0, "ωB97M-V": 0, "MP2": 0, "CCSD(T)": 0}, "next_configuration_eV": 0.46, "starts_tried": 18}, {"distance_Å": 0.35, "screening": 0.131, "electrons": "22 σ, 20 π, 4 δ", "spin": 0, "S²": 0.0, "highest_filled_level_eV": -3.62, "dipole_D": 1.74, "next_configuration_eV": 0.63, "starts_tried": 12}, {"distance_Å": 0.4, "screening": 0.105, "electrons": "22 σ, 20 π, 4 δ", "spin": 0, "S²": 0.0, "highest_filled_level_eV": -3.87, "dipole_D": 2.13, "starts_tried": 12}, {"distance_Å": 0.45, "screening": 0.0862, "electrons": "22 σ, 20 π, 4 δ", "spin": 0, "S²": 0.0, "highest_filled_level_eV": -4.38, "dipole_D": 2.6, "starts_tried": 9}, {"distance_Å": 0.5, "screening": 0.0716, "electrons": "22 σ, 20 π, 4 δ", "spin": 0, "S²": 0.0, "highest_filled_level_eV": -4.83, "dipole_D": 2.89, "starts_tried": 5}, {"distance_Å": 0.6, "screening": 0.0504, "electrons": "22 σ, 20 π, 4 δ", "spin": 0, "S²": 0.0, "highest_filled_level_eV": -4.89, "dipole_D": 2.47, "starts_tried": 5}, {"distance_Å": 0.7, "screening": 0.0345, "electrons": "22 σ, 20 π, 4 δ", "spin": 0, "S²": 0.0, "highest_filled_level_eV": -4.81, "dipole_D": 1.33, "starts_tried": 5}, {"distance_Å": 0.8, "screening": 0.0235, "electrons": "22 σ, 20 π, 4 δ", "spin": 0, "S²": 0.0, "highest_filled_level_eV": -4.78, "dipole_D": 0.4, "starts_tried": 5}, {"distance_Å": 0.9, "screening": 0.0164, "electrons": "22 σ, 20 π, 4 δ", "spin": 0, "S²": 0.0, "highest_filled_level_eV": -4.7, "dipole_D": -0.21, "starts_tried": 6}, {"distance_Å": 1.0, "screening": 0.0118, "electrons": "22 σ, 20 π, 4 δ", "spin": 0, "S²": 0.0, "highest_filled_level_eV": -4.61, "dipole_D": -0.69, "starts_tried": 6}, {"distance_Å": 1.1, "screening": 0.00867, "electrons": "22 σ, 20 π, 4 δ", "spin": 0, "S²": 0.0, "highest_filled_level_eV": -4.55, "dipole_D": -1.28, "starts_tried": 6}, {"distance_Å": 1.2, "screening": 0.00651, "electrons": "22 σ, 20 π, 4 δ", "spin": 0, "S²": 0.0, "highest_filled_level_eV": -4.52, "dipole_D": -2.11, "starts_tried": 6}, {"distance_Å": 1.3, "screening": 0.00486, "electrons": "22 σ, 20 π, 4 δ", "spin": 0, "S²": 0.0, "highest_filled_level_eV": -4.56, "dipole_D": -3.17, "starts_tried": 6}, {"distance_Å": 1.4, "screening": 0.00352, "electrons": "22 σ, 20 π, 4 δ", "spin": 0, "S²": 0.0, "highest_filled_level_eV": -4.65, "dipole_D": -4.28, "starts_tried": 5}, {"distance_Å": 1.5, "screening": 0.00238, "electrons": "22 σ, 20 π, 4 δ", "spin": 0, "S²": 0.0, "highest_filled_level_eV": -4.84, "dipole_D": -5.2, "starts_tried": 5}, {"distance_Å": 1.6, "screening": 0.00143, "electrons": "22 σ, 20 π, 4 δ", "spin": 0, "S²": 0.0, "highest_filled_level_eV": -5.12, "dipole_D": -5.82, "starts_tried": 5}, {"distance_Å": 1.8, "screening": 2.8e-05, "electrons": "22 σ, 20 π, 4 δ", "spin": 0, "S²": 0.0, "highest_filled_level_eV": -5.64, "dipole_D": -6.55, "starts_tried": 5}, {"distance_Å": 2.0, "screening": -0.000843, "electrons": "22 σ, 20 π, 4 δ", "spin": 0, "S²": 0.0, "highest_filled_level_eV": -5.9, "dipole_D": -7.15, "starts_tried": 5}]}, "convergence_with_the_basis": [{"distance_Å": 0.3, "r²SCAN_eV": {"double_zeta": 3090.9, "triple_zeta": 3061.6, "quadruple_zeta": 3059.5}, "triple_over_quadruple_in_%": 0.1}, {"distance_Å": 0.7, "r²SCAN_eV": {"double_zeta": 275.0, "triple_zeta": 273.4, "quadruple_zeta": 273.2}, "triple_over_quadruple_in_%": 0.1}, {"distance_Å": 1.2, "r²SCAN_eV": {"double_zeta": 30.28, "triple_zeta": 30.07, "quadruple_zeta": 30.04}, "triple_over_quadruple_in_%": 0.1}, {"distance_Å": 1.6, "r²SCAN_eV": {"double_zeta": 4.972, "triple_zeta": 4.964, "quadruple_zeta": 4.959}, "triple_over_quadruple_in_%": 0.1}], "against_VASP": {"about": "How close VASP's PAW files can come. These are other runs than those above: r²SCAN without spin and with Fermi smearing of 0.3 eV, for the pair and its atoms, so that both codes treat spin and occupations alike. The values are free energies. VASP had its PBE-made files, a cubic box of 11 Å and the stated cutoff. Its error is against PySCF with all electrons, and includes those of its frozen cores, its overlapping spheres, its cutoff and its box, and that of PySCF's basis. The box's reached 3.5% in tests with Cs, at 3 eV. VASP's error is given as a percentage only where the all-electron repulsion is over 3 eV. A null is a run that didn't converge or finish, as VASP's may not where its spheres overlap far.", "values": [{"distance_Å": 0.8, "all_electrons_eV": 163.3, "VASP_eV": {"Na and Br at 400 eV": 65.0, "Na_pv and Br at 400 eV": 118.9, "Na_sv_GW and Br_GW at 900 eV": 151.3}, "error_in_%": {"Na and Br at 400 eV": -60.2, "Na_pv and Br at 400 eV": -27.2, "Na_sv_GW and Br_GW at 900 eV": -7.3}}, {"distance_Å": 0.9, "all_electrons_eV": 101.2, "VASP_eV": {"Na and Br at 400 eV": 53.5, "Na_pv and Br at 400 eV": 77.32, "Na_sv_GW and Br_GW at 900 eV": 94.69}, "error_in_%": {"Na and Br at 400 eV": -47.1, "Na_pv and Br at 400 eV": -23.6, "Na_sv_GW and Br_GW at 900 eV": -6.4}}, {"distance_Å": 1.0, "all_electrons_eV": 65.51, "VASP_eV": {"Na and Br at 400 eV": 44.09, "Na_pv and Br at 400 eV": 52.88, "Na_sv_GW and Br_GW at 900 eV": 61.15}, "error_in_%": {"Na and Br at 400 eV": -32.7, "Na_pv and Br at 400 eV": -19.3, "Na_sv_GW and Br_GW at 900 eV": -6.6}}, {"distance_Å": 1.1, "all_electrons_eV": 44.08, "VASP_eV": {"Na and Br at 400 eV": 35.66, "Na_pv and Br at 400 eV": 37.95, "Na_sv_GW and Br_GW at 900 eV": 41.37}, "error_in_%": {"Na and Br at 400 eV": -19.1, "Na_pv and Br at 400 eV": -13.9, "Na_sv_GW and Br_GW at 900 eV": -6.1}}, {"distance_Å": 1.2, "all_electrons_eV": 30.43, "VASP_eV": {"Na and Br at 400 eV": 27.84, "Na_pv and Br at 400 eV": 27.89, "Na_sv_GW and Br_GW at 900 eV": 29.17}, "error_in_%": {"Na and Br at 400 eV": -8.5, "Na_pv and Br at 400 eV": -8.4, "Na_sv_GW and Br_GW at 900 eV": -4.1}}, {"distance_Å": 1.3, "all_electrons_eV": 21.1, "VASP_eV": {"Na and Br at 400 eV": 20.69, "Na_pv and Br at 400 eV": 20.28, "Na_sv_GW and Br_GW at 900 eV": 20.84}, "error_in_%": {"Na and Br at 400 eV": -1.9, "Na_pv and Br at 400 eV": -3.9, "Na_sv_GW and Br_GW at 900 eV": -1.2}}, {"distance_Å": 1.4, "all_electrons_eV": 14.29, "VASP_eV": {"Na and Br at 400 eV": 14.48, "Na_pv and Br at 400 eV": 14.16, "Na_sv_GW and Br_GW at 900 eV": 14.52}, "error_in_%": {"Na and Br at 400 eV": 1.3, "Na_pv and Br at 400 eV": -1.0, "Na_sv_GW and Br_GW at 900 eV": 1.6}}, {"distance_Å": 1.5, "all_electrons_eV": 9.172, "VASP_eV": {"Na and Br at 400 eV": 9.399, "Na_pv and Br at 400 eV": 9.237, "Na_sv_GW and Br_GW at 900 eV": 9.531}, "error_in_%": {"Na and Br at 400 eV": 2.5, "Na_pv and Br at 400 eV": 0.7, "Na_sv_GW and Br_GW at 900 eV": 3.9}}, {"distance_Å": 1.6, "all_electrons_eV": 5.324, "VASP_eV": {"Na and Br at 400 eV": 5.473, "Na_pv and Br at 400 eV": 5.408, "Na_sv_GW and Br_GW at 900 eV": 5.661}, "error_in_%": {"Na and Br at 400 eV": 2.8, "Na_pv and Br at 400 eV": 1.6, "Na_sv_GW and Br_GW at 900 eV": 6.3}}, {"distance_Å": 1.8, "all_electrons_eV": 0.447, "VASP_eV": {"Na and Br at 400 eV": 0.471, "Na_pv and Br at 400 eV": 0.504, "Na_sv_GW and Br_GW at 900 eV": 0.679}}, {"distance_Å": 2.0, "all_electrons_eV": -1.976, "VASP_eV": {"Na and Br at 400 eV": -1.989, "Na_pv and Br at 400 eV": -1.935, "Na_sv_GW and Br_GW at 900 eV": -1.805}}]}, "run_times": ["a free atom's levels in PySCF, in r²SCAN and then Hartree–Fock, to choose its frozen core, 2 runs (1 atoms): 3 to 5 s each on 16 vCPUs (AMD EPYC).", "all-electron runs of a free atom in PySCF: a search of its configurations in r²SCAN, and then LDA, PBE0, ωB97M-V, Hartree–Fock, MP2 and CCSD(T), 2 runs (1 atoms): 14 to 24 s each on 16 vCPUs (AMD EPYC).", "all-electron runs of the pair at each distance in PySCF: a search of its configurations in r²SCAN, and then LDA, PBE0, ωB97M-V, Hartree–Fock, MP2 and CCSD(T) (2 atoms): 1,172 s on 32 vCPUs (Intel Xeon).", "a search of the pair's configurations, in all-electron Hartree–Fock in PySCF (2 atoms): 115 s on 16 vCPUs (AMD EPYC).", "all-electron r²SCAN single points without spin in PySCF, of the pair and its atoms (2 atoms): 57 s on 16 vCPUs (AMD EPYC)."]}